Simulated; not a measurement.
{"formula": "CuZnSe2", "space_group": "R3m", "property": "optical response and colour of a metal", "method": {"name": "r²SCAN", "program": "dft", "known_error": "In our tests on 21 metals, its reflectance near 633 nm missed the measured one by 4 percentage points in the median, but by 19 to 28 in copper, TiN and AuAl₂, and in an earlier test by 38 in VN."}, "notes": ["The spectrum is that of independent particles, without local fields or spin–orbit coupling. The free electrons' damping isn't calculated, but taken as 0.1 eV. The transitions between bands are smeared by 0.1 eV, and their lifetimes, which would smooth peaks and dips, are left out.", "A reflectance is a flat surface's at normal incidence, and the colour is that of its mirror reflection in daylight. They and ε are means over polarisations. The film is free-standing and has that mean ε, and the sunlight is AM1.5G. The sphere is far smaller than the wavelength, and a value for a range is a mean over photon energy. The dip is the lowest clear local minimum from 390 to 750 nm, and its place is only rough.", "r²SCAN puts the filled d bands of Cu too high, so any transitions from them begin too low, in a true metal by some tenths of an eV.", "The lowest plasmon is taken as the first energy at which ε₁ rises through zero with an ε₂ under 2, or under 5 if that zero is sharp. The strongest peak of energy loss can lie far higher."], "values": {"unscreened_plasma_energy_of_free_electrons_eV": 3.63, "least_unscreened_plasma_energy_over_polarisations_eV": 3.2, "polarisation_of_plasmon_and_onset": "across c", "lowest_plasmon_eV": 1.94, "interband_onset_eV": null, "width_of_clear_window_above_plasmon_eV": 1.57, "reflectance_percent": {"450 nm": 10, "550 nm": 4, "633 nm": 12, "650 nm": 28}, "permittivity_at_633_nm": {"ε1": 0.22, "ε2": 0.75}, "dip_in_reflectance": {"wavelength_nm": 570, "reflectance_percent": 3}, "interband_ε2": {"0.5 eV": 26, "0.75 eV": 17, "1 eV": 11, "1.25 eV": 4.4, "1.5 eV": 1.5, "2 eV": 0.63, "3 eV": 0.88, "5 eV": 3.9}, "colour_CIELAB": {"L*": 28, "a*": 23, "b*": -16, "C*": 28}, "sunlight_absorbed_by_an_opaque_piece_percent": 52, "daylight_through_a_10_nm_film_percent": 92, "width_of_hyperbolic_range_eV": 0.0, "absorption_of_a_small_sphere_in_water_um2_per_um3": {"400 to 700 nm": 7.6, "700 to 1350 nm": 36}, "mean_interband_ε2_from_800_to_2500_nm": 12}, "structure": {"cell": {"a": 3.913, "c": 19.367}, "sites": [["Cu", "3a", 0, 0, 0], ["Zn", "3a", 0, 0, 0.4973], ["Se", "3a", 0, 0, 0.3713], ["Se", "3a", 0, 0, 0.8757]], "relaxed_in": "r²SCAN", "starting_structure": "a calculated one from the Alexandria database"}, "ground_state": {"method": "r²SCAN", "program": "dft", "energy_above_hull_meV_per_atom": 40, "magnetic_order": "none"}, "notes_on_the_results": {"notes": ["The free electrons' plasma energy is 3.63 eV (3.8 across c and 3.2 along c). The plasmon is given for light polarised across c, where the crystal conducts best. With the transitions between bands, the lowest plasmon lies at 1.94 eV, where that polarisation's ε₁ rises through zero and ε₂, with the free electrons' part, is 0.65. By axis, the lowest plasmons are: 1.94 eV across c and 1.88 eV along c.", "Up to 8 eV, the mean ε₂ of the transitions between bands has local peaks of 27 at 0.6 eV, 0.90 at 3.0 eV, 12 at 5.7 eV and 8.6 at 7.5 eV. For light polarised across c, the ε₂ of the transitions between bands is already over 1 at 0.3 eV, the lowest energy that is looked at, so no onset is given. But it falls under 1 higher up. Counting only energies below 5 eV, it stays there longest from 1.60 eV, and that stretch ends at 3.52 eV. It stays under 1 from the plasmon up to 3.52 eV, which is a clear window of 1.57 eV.", "At 633 nm, depending on the polarisation, it reflects 13% across c and 9% along c, a contrast of 4 points.", "Between 0.5 and 5 eV, a small sphere of it in water absorbs with its most prominent peak at 1.66 eV, where its cross-section for each volume is 136 μm² per μm³ and ε is −3.4 + 1.0i for the polarisation that absorbs most. The sphere's plasmon needs ε₁ near −3.5 and a small ε₂.", "From 5.80 eV to 6.07 eV, ε₁ is negative for one polarisation and positive for another, and that is the widest of several such stretches. But to count as hyperbolic it has to be larger in size than ε₂ in both, and no such range is 0.05 eV wide. Within that stretch it comes nearest at 5.92 eV, where ε is 2.5 + 11i across c and −0.69 + 9.0i along c."]}, "run_times": {"this_property": ["r²SCAN single point with independent-particle optics (4 atoms, 864 k-points, 57 bands, k·p interpolation between the k-points): 47 s on 4 vCPUs (AMD EPYC)."]}}